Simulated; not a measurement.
{"formula": "CsAgCl2", "space_group": "P4/nmm", "property": "lattice thermal conductivity", "of": {"temperature_K": 300}, "method": {"name": "the phonons' Boltzmann equation with three-phonon, four-phonon and isotope scattering, and wave-like tunnelling between branches, on forces from r²SCAN+rVV10", "program": "The DFT code, phono3py 4.13 and FourPhonon 1.3, with our own scripts for the force constants", "known_error": "In our tests near 300 K, some in PBEsol, crystals that were too anharmonic for this method or had imaginary modes came out at 0.3 to 4 times the measured value."}, "notes": ["The crystal is taken as perfectly ordered, and any mixing of its elements on one kind of site, as in a solid solution, would usually lower the conductivity, and greatly if their masses differ widely.", "An element's sites are numbered in the order in which the structure lists them.", "Wavevectors q are in the reciprocal axes of the conventional cell.", "The remaining notes are on the crystal's structure and ground state.", "r²SCAN+rVV10 puts Cu's and Ag's filled d levels too high, so such a compound's gap is typically 1 to 2 eV too narrow, and can close."], "caution": "Some of these results are doubtful; see the notes after them.", "values": {"conductivity_W_per_m_K": null}, "structure": {"origin_choice": 2, "cell": {"a": 5.001, "c": 9.742}, "sites": [["Cs", "2c", 0.25, 0.25, 0.2917], ["Ag", "2c", 0.25, 0.25, 0.8976], ["Cl", "2a", 0.75, 0.25, 0], ["Cl", "2c", 0.25, 0.25, 0.6408]], "relaxed_in": "r²SCAN+rVV10", "starting_structure": "a calculated one from the Materials Project"}, "ground_state": {"method": "r²SCAN+rVV10", "program": "dft", "energy_above_hull_meV_per_atom": 0, "magnetic_order": "none"}, "notes_on_the_results": {"notes": ["The conductivity isn't settled, since in displacements as large as thermal motion's at 300 K the cubic forces are 34.7% of the harmonic ones, and we trust force constants of the lattice at rest only up to 30%. The fitted force constants give no imaginary phonon.", "Its phonons' widths are on average 15.8% of their frequencies, counting none as over 100%, where we trust this perturbation theory only up to 8%. Without four-phonon scattering, whose calculated rates are unsure once they are so high, the mean width would be 8.9%. The solution itself came to 0.51 W/(m K), as a mean over directions. That and the figures below may be far off, and count as no values. In our tests, crystals that were too anharmonic mostly came out at 0.4 to 0.9 times their measured conductivities, but CuI at 4 times. The force constants were fitted to the forces in 90 randomly displaced supercells, with Born charges found by perturbation theory with r²SCAN.", "By direction, the solution came to 0.55 W/(m K) in the plane of a and b, and 0.42 along c.", "The heat capacity is 1.33 MJ/(m³ K). In displacements as large as classical thermal motion's, the cubic forces are 35% of the harmonic ones. The strongest bonds set that figure, which says little of a loosely held atom. Over all the modes, most of which carry little heat, the phonons' widths are on average 15.8% of their frequencies, and would be 8.9% without four-phonon scattering. Four-phonon collisions make 27% of the scattering of those that carry the heat.", "Half of the heat is carried by phonons below 31 cm⁻¹, and nine tenths below 162, in a spectrum that reaches 242. Half is carried by free paths of over 2.7 nm, in modes that hold 2.9% of the heat capacity. Half is carried by phonons that are faster than 1.7 km/s, and half by those that live longer than 1.9 ps. These medians follow whichever modes still carry the heat, so more scattering can raise them.", "By frequency, in steps of 20 cm⁻¹ from zero, the shares of the heat are 31, 32, 11, 5, 2, 2, 2, 4, 5 and 3%, with 3% above 200. By branch, counted from the lowest at each wavevector, the first 6 carry 19, 25, 15, 4, 4 and 2%, and the other 18 together 31%.", "These are the 8 modes with the largest shares of the heat on this mesh of 1,183 wavevectors, each with its number of equivalent wavevectors, its frequency, speed and lifetime, and their joint share: branch 3 at q = (1/13, 0, 1/7), ×8, 19 cm⁻¹, 2.7 km/s, 7.7 ps, 2.9%; branch 3 at q = (1/13, 0, 0), ×4, 13 cm⁻¹, 2.5 km/s, 11 ps, 2.1%; branch 2 at q = (2/13, 1/13, 1/7), ×16, 18 cm⁻¹, 2.0 km/s, 6.0 ps, 1.9%; branch 1 at q = (0, 0, 1/7), ×2, 5 cm⁻¹, 0.94 km/s, 140 ps, 1.8%; branch 2 at q = (0, 0, 1/7), ×2, 5 cm⁻¹, 0.94 km/s, 140 ps, 1.8%; branch 3 at q = (1/13, 1/13, 1/7), ×8, 24 cm⁻¹, 2.7 km/s, 5.6 ps, 1.8%; branch 2 at q = (1/13, 0, 1/7), ×8, 11 cm⁻¹, 1.6 km/s, 11 ps, 1.5%; branch 2 at q = (1/13, 1/13, 1/7), ×8, 15 cm⁻¹, 2.1 km/s, 7.0 ps, 1.5%. The modes nearest Γ also stand for the longer waves that the mesh misses, so their shares, and those of the lowest frequencies, depend on the mesh. The four-phonon rates are sampled at random, so the lifetime and share of a mode that is scattered mostly that way can be far off.", "It would be 33% higher without four-phonon scattering, the same with one isotope of each element, and 1% lower by relaxation times, which treat every collision as resisting the flow. Tunnelling between modes gives 29% of it, or 0.15 W/(m K), which is left out of the shares of the heat above. Our own correction for the longest sound waves, which phono3py's mesh samples poorly, gives 5% of the conductivity. In grains of 100 nm, whose walls scatter every phonon, it is 0.48 W/(m K), or 94% as much. That includes 0.15 W/(m K) of tunnelling, which was calculated again with the walls' scattering added to the modes' widths. Of the heat in those grains, tunnelling aside, half is carried below 33 cm⁻¹ and nine tenths below 168, and the lowest three branches carry 56%. With tunnelling, the conductivity within such a grain is 0.53 W/(m K) along a, 0.53 along b and 0.37 along c. Tunnelling isn't calculated again for the mean values without four-phonon scattering and with one isotope of each element, but is held at 0.15 W/(m K).", "By the fitted force constants, the lowest optical mode at Γ is 31 cm⁻¹, moving the atoms mostly perpendicular to c, with 79% of its kinetic energy on Cs and 19% on Cl (19% on Cl2); and the lowest mode of the waves that double the cell, at Z, is 12 cm⁻¹, moving the atoms mostly perpendicular to c, with 45% of its kinetic energy on Ag, 34% on Cs and 21% on Cl (14% on Cl1). Under 40 cm⁻¹ the fit can be off by tens of cm⁻¹, and can hide a weak instability. A mode can be low because its atoms are heavy, so these shares needn't show which atom is held most loosely.", "At 300 K its phonons are strongly damped. Heat then also shifts their frequencies, which is left out, and can change the value by a third or more.", "A separate calculation of its harmonic spectrum, by frozen waves, found no imaginary mode at its own wavevectors."]}, "run_times": {"this_property": ["Drawing of randomly displaced supercells: 1 s on 4 vCPUs (AMD EPYC).", "r²SCAN+rVV10 single point, 28 runs: from 11 s (24 atoms, 6 k-points) to 18 s (40 atoms, 3 k-points) on 4 vCPUs (AMD EPYC), summing to 6.8 min.", "r²SCAN+rVV10 single point, 66 runs: from 6 s (32 atoms, 6 k-points) to 18 s (40 atoms, 2×2×2 k-mesh) on 16 vCPUs, summing to 11 min.", "r²SCAN DFPT permittivity and Born charges with their ground state (8 atoms, 75 k-points, further k-points of its own for the field's response): 10 s on 16 vCPUs (AMD EPYC).", "phono3py and FourPhonon, phonon Boltzmann transport with three-phonon scattering and randomly sampled four-phonon processes, after a fit of force constants to given forces (8 atoms, 1,183 three-phonon q-points): 2.9 min on 16 vCPUs (AMD EPYC).", "Together these used 4.2 vCPU-hours."]}}